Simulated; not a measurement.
{"formula": "Bi2CuAlS5", "space_group": "Cmc2_1", "property": "band gap under pressure", "method": {"name": "r²SCAN, from cells of slightly less and more volume with the shape and atoms relaxed, at 0 K", "program": "dft", "known_error": "In our tests of r²SCAN on nine mostly stiff crystals without moments, the gap's dE/d ln V was on average 1.0 eV from the measured one and its dE/dP 7 meV per GPa, though a soft crystal's error per GPa can be many times that."}, "notes": ["The values leave out spin–orbit coupling.", "The remaining notes are on the crystal's structure and ground state.", "The ground state's two gaps alone don't show whether spin–orbit coupling has inverted the bands.", "r²SCAN puts Cu's and Ag's filled d levels too high, so such a compound's gap is typically 0.6 to 1.1 eV too narrow, and can close.", "With spin–orbit coupling a gap in r²SCAN is usually too narrow, unless the bands are inverted, so it needn't be nearer the real one than the gap without."], "caution": "Some of these results are doubtful; see the notes after them.", "values": {"gap_slope_with_pressure_meV_per_GPa": null, "gap_slope_with_log_volume_eV": null, "least_direct_gap_slope_with_log_volume_eV": null, "hydrostatic_bulk_modulus_GPa": null}, "structure": {"cell": {"a": 3.793, "b": 17.783, "c": 11.771}, "sites": [["Bi", "4a", 0, 0.0989, 0], ["Bi", "4a", 0, 0.1507, 0.4251], ["Cu", "4a", 0, 0.4573, 0.1949], ["Al", "4a", 0, 0.2073, 0.7383], ["S", "4a", 0, 0.0747, 0.7778], ["S", "4a", 0, 0.2906, 0.1085], ["S", "4a", 0, 0.2928, 0.3853], ["S", "4a", 0, 0.344, 0.7633], ["S", "4a", 0, 0.4955, 0.0178]], "relaxed_in": "r²SCAN", "starting_structure": "a calculated one from the Alexandria database"}, "ground_state": {"method": "r²SCAN", "program": "dft", "energy_above_hull_meV_per_atom": 100, "band_gap_eV": 0.94, "band_gap_with_spin_orbit_eV": 0.49, "magnetic_order": "none"}, "notes_on_the_results": {"notes": ["Under pressure the structure rearranges, with atoms moving by up to 0.46 Å, so the numbers that follow may be far off, and don't count as results. With 2% less and more volume (steps of 0.02 in ln V), and the shape and atoms relaxed, the pressure changes by +0.62 and +0.31 GPa, which is a bulk modulus of 7.7 GPa. Each 1% of volume changes a by 0.05%, b by 1.30% and c by −0.35%. The r²SCAN gap changes by −47 meV when squeezed and by −60 meV when stretched. Those make no single slope. The squeezed side alone gives a dE/d ln V of 2.33 eV and the stretched side −2.99, and neither counts as a result. The least direct gap changes by −32 meV when squeezed and by +72 meV when stretched. Those make no single slope. The squeezed side alone gives a dE/d ln V of 1.59 eV and the stretched side 3.58, and neither counts as a result."]}, "run_times": {"this_property": ["r²SCAN relaxation in a fixed cell, 8 runs (18 atoms, 120 k-points): from 16 s (1 step) to 2.0 min (8 steps) on 16 vCPUs, summing to 6.8 min.", "r²SCAN single point with band energies, 3 runs (18 atoms, 81 k-points, bands at 56 k-points): 9 to 13 s each on 16 vCPUs (AMD EPYC), summing to 34 s.", "Together these used 2.0 vCPU-hours."]}}